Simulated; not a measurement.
{"formula": "Ca2CoRhN2", "space_group": "Pmmm", "property": "magnetocrystalline anisotropy and orbital moments", "method": {"name": "r²SCAN with spin–orbit coupling, in the projected form, by second variation, summed by tetrahedra", "program": "dft", "known_error": "On 20 ferromagnetic metals in our tests, given their measured structures and orders, it had the measured easy direction for 16 and the anisotropy constant within a factor of two for 10, but another order can reverse its sign. r²SCAN has no unique form for spins that can tilt. On 60 random magnets with small cells, in the DFT code but with smearing, older PAW data and coarser k-meshes, the spin–orbit part in its multicollinear form, which we trust less, differed from the projected form's by a median of 21%, and had the other sign for 6. In the projected form, second variation came within 10% of self-consistent runs for 56 of the 58 of those that had both."}, "notes": ["The anisotropy is for 0 K, and includes the dipolar energy. We haven't tested the orbital moments against measurements.", "The remaining notes are on the crystal's structure and ground state.", "r²SCAN can give a metal moments that are too large, or that the real one lacks, and can choose the wrong order."], "caution": "The crystal's structure or ground state is in some doubt; see the notes after the results.", "values": {"anisotropy_constant_MJ_per_m3": 0.2, "anisotropy_energy_meV_per_magnetic_atom": 0.12, "easy_axis": "c", "hard_axis": "a", "direction_is_clear_of_the_k_point_error": true, "orbital_moments_μB": {"spins along c": {"Co": 0.066, "Rh": 0.005}, "spins along b": {"Co": 0.071, "Rh": 0.008}}}, "structure": {"cell": {"a": 3.557, "b": 3.74, "c": 7.014}, "sites": [["Ca", "2q", 0, 0, 0.2493], ["Co", "1f", 0.5, 0.5, 0], ["Rh", "1h", 0.5, 0.5, 0.5], ["N", "1d", 0.5, 0, 0.5], ["N", "1e", 0, 0.5, 0]], "relaxed_in": "r²SCAN", "starting_structure": "a calculated one from the Open Quantum Materials Database"}, "ground_state": {"method": "r²SCAN", "program": "dft", "energy_above_hull_meV_per_atom": 1, "magnetic_order": "antiferromagnetic"}, "notes_on_the_results": {"notes": ["In the calculated order, spins are opposed in all of the Co–Co pairs at 3.56 Å and in all at 3.74 Å. The real crystal's pattern can be another.", "Spin–orbit coupling is added to the collinear state by second variation. In r²SCAN the spin moments within atomic spheres are Co ±1.53, Rh ±0.03 μB.", "The easiest direction is c. Spins along b cost 0.119 meV per magnetic atom more, and along a, the hardest, 0.423. The barrier between the first two is K = 0.204 MJ/m³, to within about 0.030 from the k-points and how they are summed.", "In meV per magnetic atom, the energy along b less that along c is made of +0.107 from spin–orbit coupling in second variation with smearing, +0.008 from removing the smearing and +0.004 from the dipolar fields between the atoms (without a sample's shape). Half the change in each element's spin–orbit energy is Ca −0.002, Co +0.145, Rh −0.048, N −0.003. That splits what two elements cause together equally between them, and would add up to the first part if second order were exact.", "Orbital moments are means over a site's atoms, projected on orthogonalised (Löwdin) atomic orbitals, in second variation, and positive where parallel to the atom's spin.", "The dipolar part is summed over the spin density of the run without spin–orbit coupling. It leaves out each atom's field on itself, taking an atom to be all the points that lie nearest to it. With touching spheres as the atoms, it would be +0.006 meV per magnetic atom, in place of +0.004.", "In its projected form, r²SCAN sees the spin density only along the direction that is being tested, so a tilt of the spins away from that direction has no exchange field.", "The finest k-mesh has 1,728 points. The directions' energies are summed on it by tetrahedra, which have no smearing but converge more slowly with the k-mesh. The density, the spin and orbital moments and the elements' shares have a Gaussian smearing of 0.1 eV. The PAW data and the cutoff, of 561 eV, are the defaults of the DFT code.", "The remaining notes are on the crystal's structure and ground state.", "Without a U, r²SCAN may turn an insulating nitride with moments into a metal: in our tests HSE06 opened a gap of over 0.3 eV in 12 of 40 such metals."]}, "run_times": {"this_property": ["r²SCAN single point (12 atoms, 216 k-points, spin-polarised): 26 s on 4 vCPUs (Intel Xeon).", "NumPy and SciPy, dipolar sum over the spin density: 5 s on 4 vCPUs (Intel Xeon).", "r²SCAN single point with force-theorem magnetic anisotropy, continued from the converged state (12 atoms, 216 k-points, 1,728-point k-mesh for the non-self-consistent bands, spin-polarised): 6.3 min on 4 vCPUs (Intel Xeon).", "Together these used 27 vCPU-minutes."]}}